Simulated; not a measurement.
{"property": "adsorption energy", "adsorbate": "CH4", "adsorbate_name": "methane", "adsorbate_formula": "CH4", "surface": "bare W(110)", "series": ["Adsorption of the hydrides of C, N, O and F on bare W(110), changing the element", "Adsorption of the fluoromethanes on bare W(110), changing the number of F", "Adsorption of CHx on bare W(110), changing the number of H", "Adsorption of compounds of C on bare W(110), changing the ligands", "Adsorption of the compounds MH4 on bare W(110), changing the central atom M", "Adsorption of CH4 on the close-packed faces of bare metals, changing the metal", "Adsorption of CH4 on the metals, nitrides and oxides that meet in selective deposition, changing the surface"], "definition": "The energy of the slab with one adsorbate, less those of the relaxed clean slab and the free adsorbate, so that a negative one means binding. It has no zero-point, thermal or spin–orbit term.", "method": "Plane-wave PAW DFT, with a dipole correction and Gaussian smearing of 0.2 eV, extrapolated to none. r²SCAN+rVV10 relaxed the slabs at a cutoff of 570 eV with a Γ-centred 3×3 mesh. rev-vdW-DF2 and vdW-DF2 each relaxed the lowest structure and its references again, with no search of its own (so a looser form may be lower in it) and with the slab scaled to its own lattice, at 510 eV (570 for vdW-DF2). The free adsorbate is in a box, at Γ with 0.01 eV of smearing. The DFT code's cutoffs are the middle of a smooth edge, and its single points have its search for lower electronic states. The slab's runs have no spin.", "slab": "The slab was cut from the bulk crystal, with 4 atomic layers. The lowest 2 are held at the bulk's places. Its cell has 64 W, and one adsorbate on one side, which is 0.88 per nm².", "search": "The learned potential PET-MAD with D3 and another learned potential proposed poses from 208 starts and 48 further moves. DFT took a few steps in 10 trials, and went on to relax 4. The search was for the whole molecule, and didn't look for its reactions, whose products may lie much lower. Starts were put in contact, so a barrier may lie between the gas and a structure here.", "known_errors": "Against 16 measured energies of NH₃ and small organic molecules on Cu, Ag, Au and Pt, r²SCAN+rVV10 failed our check. It missed them by 0.22 eV on average (31% of their mean), always binding too strongly, and changes between like cases by 0.22 eV (42%). The other methods' errors in the energies were 11% in rev-vdW-DF2, 34% in vdW-DF2 and 55% in RPBE (4 cases). Against the RPA on its own structures, on Cu, Ru, Mo and TiN, r²SCAN+rVV10 bound molecules more strongly by 0.42 eV on average (44%, in 38 cases), and atoms and radicals by 0.45 eV (12%, in 17). rev-vdW-DF2 did so by 21% and 13%. In 70 random cases, two searches that were at least as thorough as this one differed by over 0.05 eV in five (by up to 1.2 eV, or about 50%), and in a sixth only one of them found a minimum with the molecule whole. So a lower structure is missed in a few per cent or more. In 25 cases, 1.3 to 2 times the area moved the energy by 0.02 eV on average (1%), and 0.19 at most. On ten metallic faces two more held layers moved CO's and O's energies by 0.06 eV on average (2%), and by 0.13 at most.", "adsorption_energy_eV": {"r²SCAN+rVV10": -0.16, "rev-vdW-DF2": -0.12, "vdW-DF2": -0.12}, "agreement": "The 3 functionals agree on the sign. They span 0.04 eV, or 25% of r²SCAN+rVV10's value.", "in_r²SCAN+rVV10": {"geometry": {"about": "A bond here is a distance within 0.4 Å of the sum of two covalent radii, or 0.3 Å with H.", "binding": "No atom of it is within bonding distance of the surface, and it has no ordinary hydrogen bond.", "pair_that_comes_nearest_to_a_bond_ang": {"adsorbate H to surface W": 2.74}, "height_of_its_lowest_C_over_the_outermost_W_ang": 3.46, "its_most_changed_bonds_free_and_adsorbed_ang": {"C–H": [[1.087, 1.096], [1.088, 1.09], [1.087, 1.089], [1.088, 1.088]]}, "largest_move_in_the_slab_but_for_H_ang": {"W": 0.02}, "shortest_distance_to_its_periodic_images_ang": 9.52}, "parts_of_the_energy_eV": {"straining_the_slab": 0.0, "straining_the_adsorbate": 0.0, "joining_the_two_in_those_shapes": -0.16}, "rVV10's_term_within_the_whole_eV": -0.13, "bader_charges_e": {"net_on_the_adsorbate's_atoms": -0.03}, "dipole_of_the_free_adsorbate_debye": 0.0, "work_function_clean_and_covered_eV": [4.99, 4.79], "d_band_centre_of_the_clean_site_from_the_fermi_level_eV": {"W": 0.0}, "vibrations": {"about": "Harmonic and unscaled. The slab is fixed. Modes against the surface are rough, and those under 100 cm⁻¹ aren't listed.", "free_per_cm": [3151, 3149, 3149, 3031, 1561, 1561, 1326, 1325, 1325], "adsorbed_per_cm": [3147, 3124, 3066, 2960, 1536, 1532, 1323, 1306, 1282, 103], "change_of_zero_point_energy_on_adsorption_eV": 0.0}, "structure": {"about": "In Å, from the slab's nearest atom, with z along the outward normal.", "cell_ang": [[10.951, 0.0, 0.0], [-3.65, 10.325, 0.0], [0.0, 0.0, 24.0]], "adsorbate": ["C 0.08 -0.12 3.44", "H -0.50 0.39 2.66", "H 0.91 -0.68 2.99", "H -0.58 -0.81 3.96", "H 0.48 0.63 4.12"], "nearest_atoms_of_the_slab": ["W 0.00 0.00 0.00", "W -0.91 2.59 -0.02", "W -2.74 0.00 -0.02", "W 0.91 -2.59 -0.03", "W 2.74 0.00 -0.03", "W 1.83 2.58 -0.02", "W -1.83 -2.59 -0.02", "W 3.65 -2.58 -0.02", "W -3.65 2.58 -0.02", "W -1.82 1.29 -2.18"]}}, "as_the_other_functionals_relaxed_it": {"rev-vdW-DF2": {"lattice_longer_by_percent": 0.3, "distance_from_its_H_to_W_ang": 3.07}, "vdW-DF2": {"lattice_longer_by_percent": 2.7, "distance_from_its_C_to_W_ang": 4.09}}, "orbital_levels_from_the_vacuum_eV": {"about": "An empty level within 1.2 eV of the vacuum is left out.", "r²SCAN+rVV10": {"free_adsorbate": {"highest_filled": -9.78}}}, "runs_below": "They are those on the slab with its adsorbate, and any that ran out of memory. The references' had like inputs, and are left out with their warnings. The first steps were stopped after six on purpose, which the DFT code can call a failure.", "run_times": ["relaxations with a learned potential, and not DFT (69 atoms): 16 s on one shared H100.", "search for poses with the learned potential PET-MAD-S 1.6.0 and D3 (69 atoms): 387 s on 16 vCPUs (Intel Xeon).", "r²SCAN+rVV10 first steps from several poses in the DFT code, 3 runs (69 atoms): 996 to 2,364 s each on 8 vCPUs (AMD EPYC).", "r²SCAN+rVV10 relaxation, 4 runs (69 atoms): 179 to 1,468 s each on 8 vCPUs (AMD EPYC, Intel Xeon).", "r²SCAN+rVV10 forces at displaced structures, for vibrations, in the DFT code (69 atoms): 5,077 s on 8 vCPUs (Intel Xeon).", "r²SCAN+rVV10 single point, 3 runs (69 atoms): 459 to 518 s each on 8 vCPUs (AMD EPYC).", "rev-vdW-DF2 relaxation (69 atoms): 858 s on 8 vCPUs (AMD EPYC).", "rev-vdW-DF2 single point (69 atoms): 113 s on 8 vCPUs (AMD EPYC).", "vdW-DF2 relaxation (69 atoms): 1,094 s on 8 vCPUs (Intel Xeon).", "vdW-DF2 single point (69 atoms): 210 s on 8 vCPUs (Intel Xeon)."]}